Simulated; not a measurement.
{"formula": "Ca5PbS6", "space_group": "C2/m", "property": "Bader charges", "method": {"name": "r²SCAN, with Bader's analysis of the density", "program": "our DFT code", "known_error": "In our tests on over 100 crystals, our DFT code's and VASP's mean charges of an element differed by 0.01 e in the median, and by about 0.3 e at most, in perchlorates, where our DFT code's match a calculation with all the electrons."}, "notes": ["A Bader charge is not an oxidation state: in a salt it's usually smaller, and in an alloy it also counts how the atoms share the space.", "Our own script averages the atoms' charges, and gives any maximum of the density on a bond between two like atoms of a non-metal or metalloid to those atoms.", "The values leave out spin–orbit coupling.", "The remaining notes are on the crystal's structure and ground state.", "The gap in r²SCAN is typically 20 to 30% too narrow, by our tests."], "values": {"mean_charges_e": {"Ca": 1.52, "Pb": 1.05, "S": -1.45}, "mean_basin_volumes_Å3": {"Ca": 13.5, "Pb": 23.6, "S": 32.4}}, "structure": {"cell": {"a": 7.047, "b": 12.205, "c": 7.042, "beta": 109.5}, "sites": [["Ca", "2a", 0, 0, 0], ["Ca", "4g", 0, 0.3353, 0], ["Ca", "4h", 0, 0.1673, 0.5], ["Pb", "2d", 0, 0.5, 0.5], ["S", "4i", 0.2429, 0, 0.7557], ["S", "8j", 0.2437, 0.1712, 0.2453]], "relaxed_in": "r²SCAN", "starting_structure": "a calculated one from the Alexandria database"}, "ground_state": {"method": "r²SCAN", "program": "our DFT code", "energy_above_hull_meV_per_atom": 13, "magnetic_order": "none"}, "run_times": {"this_property": ["Our DFT code, r²SCAN single point with Bader charges (12 atoms, 135 k-points): 28 s on 4 vCPUs (Intel Xeon)."]}}